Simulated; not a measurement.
{"material": "Pm-3m FeCo(110) on Im-3m Nb(110)", "family": "joints between two conductors", "design": {"substrate": "Nb", "film": "FeCo", "fit": 1}, "method": "One abrupt interface between two stoichiometric slabs in vacuum, at 0 K, with the film strained to the substrate. Indices are on the axes of each space group's standard setting. Each crystal was relaxed beforehand in r²SCAN+rVV10 in VASP. The learned potential PET-MAD ranked its faces and endings, and with D3 chose the arrangement, and but for magnetic metals and some other magnets set the film's thinning and inner displacements and each slab's far face, which DFT holds as they are. r²SCAN+rVV10 in our DFT code (PAW, 480 eV, dipole correction) relaxed up to 6 Å on each side of the interface, and the same atoms of each slab alone, for up to three pairs of endings. The values are those of the pair with the highest work of separation less the cost of its two cuts, which is the potential's less what the bare slabs gain in DFT.", "check_against_measurements": {"summary": "The works were compared with published values for 30 pairs. The 6 pairs of solid elements, whose values rest on estimated surface energies, were 0.27 J/m² off (root mean square), but the 24 of a metal on a carbide, nitride or boride, mostly measured as liquid drops and then raised by 28% (the median by which the solid metals' calculated surface energies exceed their liquids' measured surface tensions), were 1.3 J/m² too high on average, and their differences hardly beat predicting none (1.15 against 1.26 J/m²). The work functions of 41 faces, nearly all of elements, were 0.31 eV off, and 0.11 eV too low on average. Works between other compounds, and the distance, are unchecked. About a fifth of the library was added after this comparison: most of its magnets, ordered alloys and semimetals, every crystal of over 24 atoms, and those with Pr, Nd or a noble gas.", "properties": {"work of separation": {"bar": "missed, with an error in a change of 1.18 J/m², against a bar of 0.45 and 1.44 for predicting no change", "least_change_taken_as_resolved": "1.45 J/m²"}, "contact potential": {"bar": "missed, with an error in a change of 0.41 eV, against a bar of 0.30 and 0.82 for predicting no change", "least_change_taken_as_resolved": "0.45 eV"}}}, "warnings": ["Nothing tests how far the two crystals would react in time, or whether this interface could be grown. Other faces, endings or oxygen contents can give very different values."], "substrate": {"formula": "Nb", "space_group": "Im-3m", "lattice_lengths_A": [3.294, 3.294, 3.294], "face": "(110)", "cells_in_the_ending": 1, "outer_planes_before_relaxing": "Nb, Nb at 2.3 Å", "bare_work_function_eV": 4.73}, "film": {"formula": "FeCo", "space_group": "Pm-3m", "lattice_lengths_A": [2.828, 2.828, 2.828], "face": "(110)", "cells_in_the_ending": 1, "outer_planes_before_relaxing": "FeCo, FeCo at 2.0 Å", "on_the_relaxed_bare_face": "each element's outermost atom lies at a depth of 0.0 Å for Fe and 0.1 Å for Co", "note": "The lattice lengths are the unstrained crystal's, and the bare levels the strained film's.", "bare_work_function_eV": 4.99}, "fit": "2 cells of FeCo(110) on 3 of Nb(110), with [001] along [1-1-1], in 23.0 Å² and 39 atoms; the film is strained by +0.9% and +0.9% in the plane and −1.0% along its normal", "values": {"work_of_separation_J_per_m2": 4.8, "shortest_distance_across_A": 2.61, "contact_potential_eV": 0.26}, "standard_errors": {}, "definitions": {"work_of_separation_J_per_m2": "The energy to part the interface into two relaxed slabs, with the film still strained.", "shortest_distance_across_A": "The shortest distance between an atom of the substrate and one of the film.", "contact_potential_eV": "The film's work function less the substrate's, on the bare faces that join."}, "search": ["the learned potential PET-MAD, with D3's dispersion, relaxed 32 placings, and has a work of separation of 5.34 J/m² for this one", "FeCo ends, before relaxing and in one cell of its face, in FeCo, FeCo at 2.0 Å", "the potential has no spin, and was given Cr in place of Fe and Ni in place of Co", "in the search, ferromagnetic FeCo kept its bulk's structure throughout"], "other_endings": [], "bonding": "shortest distance across 2.61 Å (Co–Nb, the film's atom first); contacts within 1.17 times their covalent radii and 0.7 Å of both atoms' shortest: Co–Nb 26.1 per nm² at 2.61–3.06 Å, Fe–Nb 17.4 per nm² at 2.67–2.69 Å", "structure": {"cell_A": [[2.853, 0.0, 0.0], [0.0, 8.069, 0.0], [0.0, 0.0, 34.56]], "symbols": "Nb Nb Nb Nb Nb Nb Nb Nb Nb Nb Nb Nb Nb Nb Nb Fe Co Fe Co Fe Co Fe Co Fe Co Fe Co Fe Co Fe Co Fe Co Fe Co Fe Co Fe Co", "substrate_atoms": 15, "positions_from_the_learned_potential_A": [[2.85, 8.07, 6.63], [0.95, 1.34, 8.86], [0.0, 0.0, 11.21], [0.97, 1.35, 13.53], [0.16, 0.06, 15.87], [1.9, 2.69, 6.63], [2.85, 4.03, 8.86], [1.9, 2.69, 11.21], [2.85, 4.05, 13.53], [1.92, 2.72, 15.93], [0.95, 5.38, 6.63], [1.9, 6.72, 8.86], [0.95, 5.38, 11.21], [1.91, 6.74, 13.52], [0.83, 5.37, 15.87], [0.5, 0.7, 27.93], [1.93, 2.72, 27.93], [0.5, 2.72, 25.95], [1.93, 0.7, 25.95], [0.5, 0.7, 23.97], [1.93, 2.72, 23.97], [0.5, 2.72, 21.99], [1.93, 0.7, 21.99], [0.5, 0.7, 20.01], [1.93, 2.72, 20.01], [0.5, 2.72, 18.02], [1.93, 0.7, 18.02], [0.5, 4.74, 27.93], [1.93, 6.75, 27.93], [0.5, 6.75, 25.95], [1.93, 4.74, 25.95], [0.5, 4.74, 23.97], [1.93, 6.75, 23.97], [0.5, 6.75, 21.99], [1.93, 4.74, 21.99], [0.5, 4.74, 20.01], [1.93, 6.75, 20.01], [0.5, 6.75, 18.02], [1.93, 4.74, 18.02]], "relaxed_positions_A": [[2.85, 8.07, 6.63], [0.95, 1.34, 8.86], [0.0, 0.0, 11.21], [0.97, 1.34, 13.47], [0.1, 0.06, 15.82], [1.9, 2.69, 6.63], [2.85, 4.03, 8.86], [1.9, 2.69, 11.21], [2.84, 4.05, 13.47], [1.91, 2.7, 15.8], [0.95, 5.38, 6.63], [1.9, 6.72, 8.86], [0.95, 5.38, 11.21], [1.9, 6.73, 13.49], [0.86, 5.34, 15.83], [0.49, 0.69, 28.01], [1.91, 2.71, 28.01], [0.49, 2.71, 26.03], [1.91, 0.69, 26.03], [0.49, 0.69, 24.05], [1.91, 2.71, 24.05], [0.49, 2.71, 22.06], [1.91, 0.69, 22.06], [0.47, 0.69, 20.07], [1.91, 2.71, 20.08], [0.49, 2.71, 18.07], [1.85, 0.69, 18.1], [0.49, 4.73, 28.01], [1.91, 6.74, 28.01], [0.49, 6.74, 26.03], [1.91, 4.73, 26.03], [0.49, 4.73, 24.05], [1.91, 6.74, 24.05], [0.49, 6.74, 22.06], [1.92, 4.73, 22.06], [0.51, 4.72, 20.07], [1.91, 6.74, 20.09], [0.49, 6.74, 18.09], [1.98, 4.72, 18.1]], "largest_force_eV_per_A": 0.063}, "run_times": ["structure search with the learned potential PET-MAD and D3 (39 atoms): 69 s on 16 vCPUs (AMD EPYC).", "r²SCAN+rVV10 relaxation of a slab in our DFT code, 3 runs (15 to 39 atoms): 38 to 306 s each on 16 vCPUs (AMD EPYC).", "r²SCAN+rVV10 single point of a slab in our DFT code, 3 runs (15 to 39 atoms): 16 to 141 s each on 16 vCPUs (AMD EPYC, Intel Xeon)."]}